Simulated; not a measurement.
{"formula": "CsV5Se8", "space_group": "C2/m", "property": "relaxed structure and formation energy", "method": {"name": "r²SCAN", "program": "dft", "known_error": "On magnetic metals in our tests, it missed measured formation enthalpies by 0.08 eV per atom and volumes by 2% on average. Its competing phases and elements may have used any of our builds. Put on one zero, their energies agreed within 0.13 meV per atom in nine of ten, but about one magnetic run in fifty ended in another state."}, "notes": ["A learned potential took the relaxation's first steps, and DFT finished it. No distortion of lower symmetry was looked for, except any that an order of spins or orbitals brings, so the crystal may be unstable against one.", "The hull is built from a list of measured and predicted phases of these elements, in the same method. Most of those were relaxed by a learned potential and then loosely by DFT, which in a few left the potential's cell as it was.", "In our tests the cohesive energies of 22 transition metals missed by 0.4 eV per atom on average, and a compound carries its elements' errors in proportion.", "A label such as V1 counts that element's sites, in the structure's order.", "The formation energy is relative to bcc Cs, bcc V and trigonal Se.", "Our list of phases has no other structure of this formula, so none was compared.", "Without a U, r²SCAN can turn an insulating sulfide or selenide with moments into a metal, as r²SCAN did GaV₄S₈ in our tests, though most such metals had no gap in HSE06 either.", "r²SCAN can give a metal moments that are too large, or that the real one lacks, and can choose the wrong order.", "r²SCAN's large moments on V made several metals' volumes over 5% too large in our tests."], "caution": "Some of these results are doubtful; see the notes after them.", "structure": {"cell": {"a": 18.707, "b": 3.689, "c": 9.27, "beta": 103.65}, "sites": [["Cs", "2a", 0, 0, 0], ["V", "2d", 0, 0.5, 0.5], ["V", "4i", 0.1525, 0, 0.4959], ["V", "4i", 0.2063, 0, 0.8363], ["Se", "4i", 0.0713, 0, 0.6677], ["Se", "4i", 0.2605, 0, 0.3473], ["Se", "4i", 0.3321, 0, 0.0105], ["Se", "4i", 0.4101, 0, 0.6675]], "relaxed_in": "r²SCAN", "before_relaxation": {"source": "a calculated one from the Materials Project", "space_group": "C2/m", "cell": {"a": 18.724, "b": 3.69, "c": 9.27, "beta": 103.56}, "sites": [["Cs", "2a", 0, 0, 0], ["V", "2d", 0, 0.5, 0.5], ["V", "4i", 0.1524, 0, 0.4964], ["V", "4i", 0.2063, 0, 0.8365], ["Se", "4i", 0.0711, 0, 0.6683], ["Se", "4i", 0.2607, 0, 0.348], ["Se", "4i", 0.3321, 0, 0.0101], ["Se", "4i", 0.41, 0, 0.6674]]}}, "values": {"formation_energy_eV_per_atom": -1.076, "energy_above_hull_meV_per_atom": 4, "cohesive_energy_eV_per_atom": 4.24, "band_gap_eV": 0.0, "states_at_fermi_level_per_eV_per_atom": 0.22, "unenhanced_sommerfeld_coefficient_mJ_per_K2_per_mol_of_atoms": 0.51, "density_g_per_cm3": 5.45, "volume_Å3_per_atom": 22.2, "magnetic_order": "ferromagnetic", "kind_of_order_is_decided_in_this_method": true, "net_moment_μB_per_formula_unit": 10.0, "dimensions_of_bonding": 3, "is_polar": false, "nearest_neighbours_Å": {"V–Se": 2.45, "Cs–Se": 3.63}, "neighbours": {"Cs": "10 Se (2 at 3.63, 4 at 3.64 and 4 at 3.66 Å)", "V1": "6 Se (2 at 2.54 and 4 at 2.57 Å) [VSe₆ octahedron]", "V2 and V3": "6 Se at 2.45 to 2.70 Å and 1 V at 3.08 Å [VSe₆ octahedron, uneven bonds, angles 81 to 97°]", "Se1": "4 V (1 at 2.45, 2 at 2.57 and 1 at 2.64 Å) and 1 Cs at 3.63 Å", "Se2": "5 V (2 at 2.65, 2 at 2.68 and 1 at 2.70 Å)", "Se3 and Se4": "3 V at 2.50 to 2.54 Å and 2 Cs at 3.64 to 3.66 Å"}, "shortest_distances_of_other_pairs_Å": {"Cs–Cs": 3.69}, "lowest_mixture_of_other_formulas": [{"formula": "V3Se4", "space_group": "C2/m", "share_of_atoms": 0.5, "formation_energy_eV_per_atom": -1.047, "structure_is_from": "the Materials Project"}, {"formula": "V5Se8", "space_group": "C2/m", "share_of_atoms": 0.309, "formation_energy_eV_per_atom": -0.98, "structure_is_from": "the Materials Project"}, {"formula": "Cs3VSe4", "space_group": "Pnma", "share_of_atoms": 0.191, "formation_energy_eV_per_atom": -1.329, "structure_is_from": "Alexandria"}], "energy_above_that_mixture_meV_per_atom": 4}, "notes_on_the_results": {"notes": ["The states at the Fermi level are averaged over about 0.1 eV. Its bands overlap so little that this average may be what gives it most of them, so they and the Sommerfeld coefficient are only rough.", "Through its 6 Se, V1 shares edges with 6 V, and corners with 4 V (V–Se–V 130°). Through its 6 Se, V2 shares a face with 1 V, edges with 6 V, and corners with 4 V (V–Se–V 128 to 130°). Through its 6 Se, V3 shares a face with 1 V, edges with 4 V, and corners with 6 V (V–Se–V 128 to 130°). That count leaves out Cs.", "The relaxed crystal is itself among the listed phases, one from the Materials Project, and the Materials Project or the COD lists a sample in its space group.", "It has no gap, as the valence and conduction bands overlap, by at least 0.10 eV."]}, "run_times": {"relaxation_and_ground_state": ["r²SCAN single point (14 atoms, 40 k-points, spin-polarised): 26 s on 4 vCPUs (AMD EPYC).", "r²SCAN single point, 34 runs: from 10 s (14 atoms, 192 k-points, light settings) to 3.4 min (56 atoms, 120 k-points, spin-polarised) on 16 vCPUs (AMD EPYC), summing to 30 min.", "r²SCAN relaxation, 5 runs (spin-polarised): from 39 s (14 atoms, 144 k-points, 6 steps) to 5.4 min (56 atoms, 45 k-points, 6 steps) on 16 vCPUs (AMD EPYC), summing to 12 min.", "r²SCAN single point with band energies, 3 runs (14 atoms, 480 k-points, spin-polarised): from 53 s (bands at 42 k-points) to 77 s (bands at 204 k-points) on 16 vCPUs (AMD EPYC), summing to 3.0 min.", "Together these used 12 vCPU-hours."]}}